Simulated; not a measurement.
{"formula": "NaBH4", "space_group": "P4_2/nmc", "property": "Seebeck coefficient against doping and temperature", "of": {"carriers": "holes"}, "method": {"name": "Boltzmann equation at a constant relaxation time, on r²SCAN's bands with spin–orbit coupling", "program": "The DFT code and BoltzTraP2 26.3.1", "known_error": "In our only tests with gaps over 1 eV in r²SCAN, on three oxides and TiCoSb, whose gaps reach 2.2 eV, it fell short of all 14 measured coefficients, typically by a third."}, "notes": ["BoltzTraP2 interpolated the bands from 201 k-points that symmetry leaves distinct, and misses further points near the edges by about 1 meV.", "Each mass is that of one parabolic band with as many holes and the same conductivity or Seebeck coefficient.", "The values without an axis are for grains of all orientations side by side.", "While one sign of carrier conducts, the coefficient depends on how the relaxation time changes with energy, and not on its length. The second set of values has scattering in proportion to the density of states, which in doped crystals missed measurements by more, nearly always falling short, and sometimes had the wrong sign.", "Doping only moves the Fermi level in the static crystal's bands, which is crude at 10²¹ per cm³. Phonon drag and polarons are left out, and whether the crystal can be so doped or so heated isn't calculated.", "The remaining notes are on the crystal's structure and ground state.", "The gap in r²SCAN is typically 20 to 30% too narrow, by our tests."], "caution": "Some of these results are doubtful; see the notes after them.", "structure": {"origin_choice": 2, "cell": {"a": 4.294, "c": 5.802}, "sites": [["Na", "2a", 0.75, 0.25, 0.75], ["B", "2b", 0.75, 0.25, 0.25], ["H", "8g", 0.25, 0.5175, 0.6295]], "relaxed_in": "r²SCAN", "starting_structure": "a calculated one from the Materials Project"}, "values": {"net_doping_per_cm3": [1e+18, 1e+19, 1e+20, 1e+21], "seebeck_coefficient_microvolt_per_K": {"300 K": [669, 471, 278, 119], "600 K": [783, 585, 388, 206], "900 K": [842, 644, 446, 254]}, "seebeck_coefficient_with_scattering_by_density_of_states_microvolt_per_K": {"300 K": [599, 401, 209, 49], "600 K": [704, 505, 309, 133], "900 K": [774, 576, 379, 194]}, "seebeck_coefficient_by_axis_microvolt_per_K": {"a": {"300 K": [673, 475, 282, 124], "600 K": [787, 589, 392, 209], "900 K": [843, 645, 447, 254]}, "c": {"300 K": [650, 452, 258, 91], "600 K": [759, 561, 365, 187], "900 K": [838, 640, 442, 256]}}, "conductivity_over_relaxation_time_1e18_per_ohm_m_s": {"300 K": [0.011, 0.11, 1.1, 9.3], "600 K": [0.0086, 0.086, 0.86, 7.8], "900 K": [0.0073, 0.073, 0.73, 7.0]}, "conductivity_over_relaxation_time_by_axis_1e18_per_ohm_m_s": {"a": {"300 K": [0.014, 0.14, 1.4, 12], "600 K": [0.011, 0.11, 1.1, 10], "900 K": [0.0095, 0.095, 0.94, 9.0]}, "c": {"300 K": [0.0061, 0.061, 0.59, 4.3], "600 K": [0.0039, 0.039, 0.38, 3.2], "900 K": [0.003, 0.03, 0.3, 2.8]}}, "fermi_level_below_the_valence_band_top_eV": {"300 K": [-0.14, -0.08, -0.01, 0.08], "600 K": [-0.34, -0.22, -0.1, 0.04], "900 K": [-0.57, -0.39, -0.21, -0.02]}, "conductivity_mass_in_electron_masses": {"300 K": [2.5, 2.5, 2.5, 3.0], "600 K": [3.3, 3.3, 3.3, 3.6], "900 K": [3.8, 3.8, 3.9, 4.0]}, "seebeck_mass_in_electron_masses": {"300 K": [3.9, 3.9, 3.9, 4.5], "600 K": [4.7, 4.7, 4.7, 5.0], "900 K": [5.0, 5.0, 5.0, 5.1]}, "highest_power_factor_over_relaxation_time_1e10_W_per_m_K2_s": {"300 K": 13, "600 K": 33, "900 K": 45}, "doping_at_that_power_factor_per_cm3": {"300 K": 1e+21, "600 K": 1e+21, "900 K": 1e+21}, "seebeck_coefficient_at_that_power_factor_microvolt_per_K": {"300 K": 119, "600 K": 206, "900 K": 254}, "gap_of_these_bands_eV": 6.84}, "ground_state": {"method": "r²SCAN", "program": "dft", "energy_above_hull_meV_per_atom": 0, "magnetic_order": "none"}, "notes_on_the_results": {"notes": ["The bands have a gap of 6.84 eV, against a gap of 6.84 eV without spin–orbit coupling.", "Within 0.3 eV of their top, the valence bands have maxima at Γ (one valley, shared by 2 bands).", "The highest power factor is sought among the dopings of 10¹⁷ to 10²¹ per cm³ that give the coefficient the carriers' own sign, and leave the Fermi level within 0.5 eV of the gap. At 300, 600 and 900 K it is still rising at one of those limits."]}, "run_times": {"this_property": ["r²SCAN+SOC single point with band energies, 3 runs (12 atoms, 96 k-points): from 4 s (bands at 63 k-points) to 7 s (bands at 122 k-points) on 16 vCPUs (AMD EPYC), summing to 17 s.", "BoltzTraP2, band interpolation and Boltzmann transport (12 atoms, 9 bands, 201 irreducible k-points): 7 s on 4 vCPUs (Intel Xeon).", "BoltzTraP2, band interpolation and search for valleys (12 atoms, 9 bands, 201 irreducible k-points): 2 s on 4 vCPUs (Intel Xeon).", "Together these used 5.1 vCPU-minutes."]}}